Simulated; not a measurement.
{"formula": "Cu4SnP10", "space_group": "R3m", "property": "point defect", "of": {"defect": "N on P's site", "site": ["P", "9b", 0.1631, 0.8369, 0.832]}, "method": {"name": "r²SCAN supercell at one k-point, searched from several starting structures in PBEsol, corrected for its size, and set against HSE06's band edges", "program": "VASP 6.6.1, with our DFT code for the band edges and the permittivity, and pydefect 0.10.1 for the correction", "known_error": "This sort of defect wasn't checked systematically, but donors' levels deeper than 0.1 eV were 0.4 eV from measured ones on average, and anion vacancies' 0.6 eV; formation energies were 0.5 eV off for Schottky and Frenkel pairs, nearly all in halides, and a like calculation of neutral oxygen vacancies was 0.8 eV off."}, "notes": ["N₂ is taken as no richer than at 1000 K and 1 bar, and all else is at 0 K."], "caution": "Some of these results are doubtful; see the notes after them.", "structure": {"cell": {"a": 7.276, "c": 17.762}, "sites": [["Cu", "3a", 0, 0, 0], ["Cu", "9b", 0.1632, 0.8368, 0.2067], ["Sn", "3a", 0, 0, 0.4279], ["P", "3a", 0, 0, 0.873], ["P", "9b", 0.1631, 0.8369, 0.832], ["P", "9b", 0.1647, 0.8353, 0.7092], ["P", "9b", 0.1713, 0.8287, 0.3326]], "relaxed_in": "r²SCAN", "starting_structure": "a calculated one from the Materials Project"}, "values": {"host_band_gap_eV": 1.04, "stable_charges": [0], "transition_levels": [], "formation_energy_with_fermi_level_at_valence_band_top_eV": {"+2": 2.06, "+1": 1.75, "0": 1.63}, "formation_energy_with_fermi_level_in_mid_gap_eV": 1.63, "growth_for_these_energies": {"favours_the_defect": "most", "chemical_potentials_from_elements_at_0_K_eV": {"N": -1.03, "P": -0.24}, "in_equilibrium_with": ["N₂ gas at 1000 K and 1 bar", "elemental Sn", "solid Cu₂P from Alexandria"]}}, "ground_state": {"method": "r²SCAN", "program": "our DFT code", "energy_above_hull_meV_per_atom": 0, "magnetic_order": "none"}, "notes_on_the_results": {"notes": ["Charges from +2 to −2 were calculated, in a supercell of 60 atoms whose images lie 10.3 Å apart. There, at one mean-value k-point, away from Γ, VASP relaxed 17 defect structures with PBEsol, and then, with r²SCAN, the best at each charge that the defect held. A relaxation stops, often at its first step in the second functional, once it is predicted to gain under 4 meV more in the first or 8 meV in the second, and that gain is counted. One that runs out of steps may have up to 50 meV left. The size correction (after Kumagai and Oba) uses a static permittivity of 15.1 to 16.4 by axis. Of three sites it is on the one that is lowest at a charge of 0, by 0.22 and 0.23 eV in PBEsol. Its other charges were started only there, and on another site its levels may differ. Of the four sites that P has, only three were calculated.", "Aligned by the mean electrostatic potential, HSE06's valence-band top lies 0.39 eV below r²SCAN's, and its conduction-band bottom 0.05 eV above r²SCAN's, whose gap is 0.60 eV with the supercell's settings. These values leave out spin–orbit coupling, which hardly changes the ground state's gap. Unless it is said below, a deep level stays put while those edges move, so its depth changes by that edge's shift.", "The defect is neutral at every Fermi level, with no level in the gap. No positive state was found to be stable in the gap (though the crossing (+1/0) lies only 0.12 eV inside the valence band).", "At a charge of 0, it has 2 P at 1.76 Å and 2 Cu at 2.08 Å, where P had 2 P at 2.18 Å and 2 Cu at 2.23 Å.", "At a charge of +2 and +1, where it isn't stable, the last carriers may be the band's own, which only so small a cell holds near the defect. An electron that might trap itself beside it wasn't sought. Only the nearest neighbours are listed, so longer bonds may be left out.", "The remaining notes are on the crystal's structure and ground state.", "At its size, the gap in r²SCAN is typically 20 to 40% too narrow, by our tests, and can be under half the real one."]}, "run_times": {"this_property": ["Our DFT code, r²SCAN single point (15 atoms, 50 k-points): 9 s on 4 vCPUs (Intel Xeon Platinum 8488C).", "Our DFT code, HSE06 single point with band energies (15 atoms, 4×4×4 k-mesh, bands at 2 k-points): 75 s on 16 vCPUs (AMD EPYC).", "Our DFT code, r²SCAN single point with band energies (15 atoms, 4×4×4 k-mesh, bands at 4 k-points): 8 s on 4 vCPUs (AMD EPYC).", "Our DFT code, r²SCAN DFPT Γ-point phonons, permittivity and Born charges with their ground state (15 atoms, 108 k-points, 6×6×6 k-mesh for the density and further k-points of its own for the field's response): 2.6 min on 16 vCPUs (AMD EPYC).", "pydefect, finite-size charge corrections, 14 runs: 2 to 3 s each on 4 vCPUs, summing to 38 s.", "Its runs, timed or not, include those on the perfect crystal, and any on an element, but not those behind its hull of competing phases."]}}